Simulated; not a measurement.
{"formula": "Ba2InGaO5", "space_group": "Imma", "property": "point defect", "of": {"defect": "N on O's site", "site": ["O", "4c", 0.25, 0.25, 0.25]}, "method": {"name": "DD-RSH-CAM supercell at one k-point, with the atoms held where r²SCAN left them after a search in PBEsol, and corrected for its size", "program": "VASP 6.6.1, with our DFT code for the band gap and the permittivities, and pydefect 0.10.1 for the correction", "known_error": "Four deep acceptors' levels were 0.4 to 1.2 eV deeper than measured."}, "notes": ["Charges from +1 to −1 were calculated, in a supercell of 90 atoms whose images lie 12.2 Å apart. There, at one mean-value k-point, away from Γ, VASP relaxed nine defect structures with PBEsol, and then, with r²SCAN, the best at each charge that the defect held. A relaxation stops, often at its first step in the second functional, once it is predicted to gain under 4 meV more in the first or 8 meV in the second, and that gain is counted. One that runs out of steps may have up to 50 meV left. The size correction (after Kumagai and Oba) uses a static permittivity of 14.2 to 20.0 by axis. Of three sites it is on the one that is lowest at a charge of −1, by 0.30 and 0.71 eV in PBEsol. Its other charges were started only there, and on another site its levels may differ.", "Only the nearest neighbours are listed, so longer bonds may be left out.", "In our tests on nine oxides of Zn, Cd or main-group metals, DD-RSH-CAM's gap was always wider than the measured one, by 0.7 eV on average. So this gap may be too wide, and levels may lie nearer one edge or both than is given.", "The remaining notes are on the crystal's structure and ground state.", "The gap of an oxide of Zn, Cd, In or tetravalent Sn in r²SCAN is often half the real one."], "structure": {"cell": {"a": 5.939, "b": 15.535, "c": 6.136}, "sites": [["Ba", "8h", 0, 0.1191, 0.5057], ["In", "4a", 0, 0, 0], ["Ga", "4e", 0, 0.25, 0.0651], ["O", "4c", 0.25, 0.25, 0.25], ["O", "8g", 0.25, 0.0113, 0.25], ["O", "8h", 0, 0.1459, 0.9296]], "relaxed_in": "r²SCAN", "starting_structure": "a calculated one from the Materials Project"}, "values": {"host_band_gap_eV": 4.13, "stable_charges": [0, -1], "transition_levels": [{"charges": "0/-1", "above_valence_band_eV": 2.36, "below_conduction_band_eV": 1.77}]}, "ground_state": {"method": "r²SCAN", "program": "our DFT code", "energy_above_hull_meV_per_atom": 0, "magnetic_order": "none"}, "notes_on_the_results": {"notes": ["VASP then ran DD-RSH-CAM on two of the defect's structures and on the perfect cell, with the atoms held. Those are the states that were stable in r²SCAN or might become so, and the hybrid hasn't tested any other charge. The valence-band top is the perfect cell's highest level, moved by r²SCAN's step from its k-point to the true top, and the gap of 4.1 eV is DD-RSH-CAM's by our DFT code. DD-RSH-CAM's share of exact exchange falls from 100% at short range to 25% at long range, which is the inverse of the crystal's electronic permittivity, and is half way between at 0.3 Å.", "As the Fermi level rises through the gap, the defect's charge goes from 0 to −1. (0/−1) lies 2.36 eV above the valence-band top and 1.77 eV below the conduction-band bottom. No positive state was found to be stable in the gap.", "Counting from the valence-band top, the study from r²SCAN's energies, in HSE06's gap of 2.9 eV, has (0/−1) at 1.35 eV. That puts (0/−1) 1.56 eV below HSE06's conduction-band bottom.", "At a charge of −1, it has 2 Ga at 1.83 Å, where O had 2 Ga at 1.87 Å. At a charge of 0, with one unpaired electron and 82% of the atoms' spin on one N, it has 2 Ga at 1.90 Å, where O had 2 Ga at 1.87 Å.", "The remaining notes are on the crystal's structure and ground state.", "The crystal's relaxation began in space group Ima2 with 18 atoms in the primitive cell, and ended within 0.03 Å of the higher symmetry of space group Imma."]}, "run_times": {"this_property": ["Our DFT code, r²SCAN DFPT permittivity and Born charges with their ground state (18 atoms, 64 k-points, further k-points of its own for the field's response): 46 s on 16 vCPUs (Intel Xeon).", "Our DFT code, RPA@r²SCAN dielectric matrix at one q-point with its ground state (18 atoms, 4 k-points, 1,181 empty bands, 150 eV screening cutoff): 39 s on 16 vCPUs (AMD EPYC).", "Our DFT code, DD-RSH-CAM single point (18 atoms, 32 k-points): 95 s on 16 vCPUs (AMD EPYC).", "Our DFT code, r²SCAN single point, 2 runs (18 atoms): 20 s (32 k-points) and 43 s (144 k-points) on 4 vCPUs (AMD EPYC).", "Our DFT code, HSE06 single point (18 atoms, 32 k-points): 62 s on 16 vCPUs (AMD EPYC).", "Our DFT code, r²SCAN single point with band energies (18 atoms, 64 k-points, bands at 4 k-points): 27 s on 4 vCPUs (AMD EPYC).", "Our DFT code, r²SCAN DFPT Γ-point phonons, permittivity and Born charges with their ground state (18 atoms, 64 k-points, further k-points of its own for the field's response): 2.1 min on 16 vCPUs (Intel Xeon).", "pydefect, finite-size charge corrections, 10 runs: 2 to 3 s each on 4 vCPUs, summing to 24 s.", "Its runs, timed or not, include those on the perfect crystal, and the semilocal search for the defect's structures."]}}